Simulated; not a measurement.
{"formula": "Ba4Zr3O10", "space_group": "I4/mmm", "property": "Raman spectrum", "method": {"name": "harmonic modes at Γ, from force constants, Born charges and Raman tensors by perturbation theory in r²SCAN, with Placzek's formula for a powder's areas at 532 nm and 300 K, off resonance", "program": "The DFT code, with our own scripts for the modes, their symmetries and their areas", "known_error": "In our tests on 40 insulators, half of 110 measured Raman lines were met within 1.4%, and nine in ten within 7%; the line of largest area was the one that is measured strongest in 8 of 10 crystals (whose spectra we took from memory), and no efficiency was set against a measured one."}, "notes": ["Strongest means of largest area. Widths aren't calculated, and a narrow line may stand taller.", "Only a few kinds of bond are examined in naming a mode's motion, so it may also stretch others.", "The remaining notes are on the crystal's structure and ground state.", "The gap in r²SCAN is typically 20 to 30% too narrow, by our tests."], "caution": "Some of these results are doubtful; see the notes after them.", "values": {"lines_allowed_by_symmetry": 14, "strongest_line_cm-1": 557, "strongest_line_percent_of_area": 24, "strongest_line_efficiency_1e-9_per_cm_per_sr": 32, "total_efficiency_1e-9_per_cm_per_sr": 130, "lines": [{"frequency_cm-1": 56, "symmetry": "Eg", "area_percent_of_strongest": "<1", "kinetic_energy_and_motion": "Ba 69%, Zr 23%"}, {"frequency_cm-1": 81, "symmetry": "Eg", "area_percent_of_strongest": 8, "kinetic_energy_and_motion": "Ba 99%"}, {"frequency_cm-1": 110, "symmetry": "A1g", "area_percent_of_strongest": 47, "kinetic_energy_and_motion": "Ba 84%"}, {"frequency_cm-1": 115, "symmetry": "Eg", "area_percent_of_strongest": 84, "kinetic_energy_and_motion": "O 47%, Zr 27%, Ba 26%"}, {"frequency_cm-1": 143, "symmetry": "A1g", "area_percent_of_strongest": 30, "kinetic_energy_and_motion": "Ba 99%"}, {"frequency_cm-1": 169, "symmetry": "A1g", "area_percent_of_strongest": 14, "kinetic_energy_and_motion": "Zr 65%, O 20%, Ba 15%"}, {"frequency_cm-1": 197, "symmetry": "Eg", "area_percent_of_strongest": 45, "kinetic_energy_and_motion": "O 66%, Zr 28%"}, {"frequency_cm-1": 214, "symmetry": "Eg", "area_percent_of_strongest": 5, "kinetic_energy_and_motion": "O 80%, Zr 19%"}, {"frequency_cm-1": 238, "symmetry": "B1g", "area_percent_of_strongest": 8, "kinetic_energy_and_motion": "O 100%"}, {"frequency_cm-1": 254, "symmetry": "Eg", "area_percent_of_strongest": 3, "kinetic_energy_and_motion": "O 99%"}, {"frequency_cm-1": 399, "symmetry": "A1g", "area_percent_of_strongest": 64, "kinetic_energy_and_motion": "O 88%"}, {"frequency_cm-1": 497, "symmetry": "Eg", "area_percent_of_strongest": "<1", "kinetic_energy_and_motion": "O 98%; stretches Zr–O"}, {"frequency_cm-1": 557, "symmetry": "A1g", "area_percent_of_strongest": 100, "kinetic_energy_and_motion": "O 87%; stretches Zr–O"}, {"frequency_cm-1": 697, "symmetry": "A1g", "area_percent_of_strongest": 2, "kinetic_energy_and_motion": "O 97%; stretches Zr–O"}], "optical_modes_by_where_symmetry_allows_them": {"Raman": "6A1g + B1g + 7Eg", "infrared": "7A2u + 9Eu", "neither Raman nor infrared": "2B2u"}, "mean_electronic_permittivity": 4.32}, "structure": {"cell": {"a": 4.204, "c": 30.258}, "sites": [["Ba", "4e", 0, 0, 0.2963], ["Ba", "4e", 0, 0, 0.4311], ["Zr", "2a", 0, 0, 0], ["Zr", "4e", 0, 0, 0.1399], ["O", "4c", 0, 0.5, 0], ["O", "4e", 0, 0, 0.0695], ["O", "4e", 0, 0, 0.2089], ["O", "8g", 0, 0.5, 0.139]], "relaxed_in": "r²SCAN", "starting_structure": "a calculated one from the Alexandria database"}, "ground_state": {"method": "r²SCAN", "program": "dft", "energy_above_hull_meV_per_atom": 0, "magnetic_order": "none"}, "notes_on_the_results": {"notes": ["The line at 115 cm⁻¹ is 84% as strong as the strongest, so a small error could make them change places.", "In the vibration at 557 cm⁻¹, with the largest move of an atom taken as 0.1 Å, the first-order changes of length include −0.01 to +0.12 Å for Zr–O (2.09 to 2.13 Å long, and changing most at 2.09) and −0.10 to +0.02 Å for Ba–O (2.64 to 2.99 Å long, and changing most at 2.64).", "For the three strongest lines, the sites with at least 15% of the kinetic energy are: O3 (80%) in the A1g line at 557 cm⁻¹; Zr2 (27%), O3 (23%), O4 (20%) and Ba1 (18%) in the Eg line at 115 cm⁻¹; O4 (70%) and O3 (16%) in the A1g line at 399 cm⁻¹. An element's sites are numbered in the structure's order.", "A separate calculation of its harmonic spectrum, by frozen waves, found no imaginary mode at its own wavevectors."]}, "run_times": {"this_property": ["r²SCAN DFPT Γ-point phonons, permittivity and Born charges with their ground state (17 atoms, 49 k-points, further k-points of its own for the field's response): 30 s on 16 vCPUs (AMD EPYC).", "r²SCAN DFPT Raman tensors and χ⁽²⁾ with their ground state (17 atoms, 4×4×4 k-mesh, 6×6×6 k-mesh for the density and further k-points of its own for the field's response): 97 s on 16 vCPUs (AMD EPYC).", "Together these used 34 vCPU-minutes."]}}